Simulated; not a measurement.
{"formula": "YV2Ga4", "space_group": "I4/mmm", "property": "Bader charges", "method": {"name": "r²SCAN, with Bader's analysis of the density", "program": "our DFT code", "known_error": "In our tests on over 100 crystals, our DFT code's and VASP's mean charges of an element differed by 0.01 e in the median, and by about 0.3 e at most, in perchlorates, where our DFT code's match a calculation with all the electrons."}, "notes": ["A Bader charge is not an oxidation state: in a salt it's usually smaller, and in an alloy it also counts how the atoms share the space.", "Our own script averages the atoms' charges, and gives any maximum of the density on a bond between two like atoms of a non-metal or metalloid to those atoms.", "Electrons between the atoms, as in an electride, count as an atom's unless the density has a maximum there.", "The remaining notes are on the crystal's structure and ground state.", "r²SCAN can give a metal moments that are too large, or that the real one lacks, and can choose the wrong order."], "structure": {"cell": {"a": 6.612, "c": 5.31}, "sites": [["Y", "2a", 0, 0, 0], ["V", "4d", 0, 0.5, 0.25], ["Ga", "8h", 0.3043, 0.3043, 0]], "relaxed_in": "r²SCAN", "starting_structure": "a calculated one, made by putting other elements into a structure from the Materials Project or the Crystallography Open Database and relaxing it with the learned potential PET-OMat"}, "values": {"mean_charges_e": {"Y": 1.57, "V": 0.66, "Ga": -0.72}, "mean_basin_volumes_Å3": {"Y": 15.1, "V": 12.9, "Ga": 18.8}}, "ground_state": {"method": "r²SCAN", "program": "our DFT code", "energy_above_hull_meV_per_atom": 0, "magnetic_order": "antiferromagnetic"}, "run_times": {"this_property": ["Our DFT code, r²SCAN single point with Bader charges (14 atoms, 384 k-points, spin-polarised): 26 s on 16 vCPUs (AMD EPYC)."]}}